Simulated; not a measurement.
{"formula": "GdRuGa3", "space_group": "Pm-3m", "property": "optical response and colour of a metal", "method": {"name": "r²SCAN", "program": "dft", "known_error": "In our tests on 21 metals, its reflectance near 633 nm missed the measured one by 4 percentage points in the median, but by 19 to 28 in copper, TiN and AuAl₂, and in an earlier test by 38 in VN."}, "notes": ["The spectrum is that of independent particles, without local fields or spin–orbit coupling. The free electrons' damping isn't calculated, but taken as 0.1 eV. The transitions between bands are smeared by 0.1 eV, and their lifetimes, which would smooth peaks and dips, are left out.", "A reflectance is a flat surface's at normal incidence, and the colour is that of its mirror reflection in daylight. They and ε are means over polarisations. The film is free-standing and has that mean ε, and the sunlight is AM1.5G. The sphere is far smaller than the wavelength, and a value for a range is a mean over photon energy. The dip is the lowest clear local minimum from 390 to 750 nm, and its place is only rough.", "The lowest plasmon is taken as the first energy at which ε₁ rises through zero with an ε₂ under 2, or under 5 if that zero is sharp. The strongest peak of energy loss can lie far higher. Over 8 eV ε₁ often grazes zero, so the plasmon can be many eV wide, and another zero could have counted. Its energy hasn't been tested against measurement.", "The remaining notes are on the crystal's structure and ground state.", "A non-collinear magnetic order, of which none was calculated, may be lower.", "r²SCAN can choose the wrong magnetic order in a metal."], "caution": "Some of these results are doubtful; see the notes after them.", "values": {"unscreened_plasma_energy_of_free_electrons_eV": 3.29, "lowest_plasmon_eV": 15.4, "interband_onset_eV": null, "reflectance_percent": {"450 nm": 50, "550 nm": 54, "633 nm": 52, "650 nm": 53}, "permittivity_at_633_nm": {"ε1": 4.0, "ε2": 21}, "dip_in_reflectance": {"wavelength_nm": 400, "reflectance_percent": 42}, "interband_ε2": {"0.5 eV": 48, "0.75 eV": 28, "1 eV": 19, "1.25 eV": 22, "1.5 eV": 28, "2 eV": 21, "3 eV": 12, "5 eV": 11}, "colour_CIELAB": {"L*": 78, "a*": -4, "b*": 4, "C*": 5}, "sunlight_absorbed_by_an_opaque_piece_percent": 46, "daylight_through_a_10_nm_film_percent": 20, "absorption_of_a_small_sphere_in_water_um2_per_um3": {"400 to 700 nm": 14, "700 to 1350 nm": 4.5}, "mean_interband_ε2_from_800_to_2500_nm": 26}, "structure": {"cell": {"a": 6.415}, "sites": [["Gd", "3c", 0, 0.5, 0.5], ["Ru", "3d", 0.5, 0, 0], ["Ga", "1b", 0.5, 0.5, 0.5], ["Ga", "8g", 0.2076, 0.2076, 0.2076]], "relaxed_in": "r²SCAN", "starting_structure": "a calculated one from the Materials Project"}, "ground_state": {"method": "r²SCAN", "program": "dft", "energy_above_hull_meV_per_atom": 17, "magnetic_order": "ferrimagnetic", "kind_of_order_is_decided_in_this_method": false}, "notes_on_the_results": {"notes": ["The mean ε₁ first rises through zero at 0.90 eV, but with an ε₂ of 22 that is too damped to count as a plasmon. The lowest zero that is sharp, or has little loss, is the plasmon at 15.40 eV.", "Up to 8 eV, the mean ε₂ of the transitions between bands has a local peak of 29 at 1.6 eV. It is already over 1 at 0.3 eV, the lowest energy that is looked at, so no onset is given. A clear window, in which it stays under 1 just above the plasmon, is looked for only where the plasmon lies under 5 eV.", "The absorption of a small sphere of it in water has no strong, clear peak between 0.5 and 5 eV, but rises to 48 μm² per μm³ by 5 eV. The sphere's plasmon needs ε₁ near −3.5 and a small ε₂.", "From 4.00 eV to 4.38 eV, ε₁ is negative for one polarisation and positive for another. But to count as hyperbolic it has to be larger in size than ε₂ in both, and no such range is 0.05 eV wide. Within that stretch it comes nearest at 4.12 eV, where ε is −0.51 + 12i along a and 0.50 + 12i along c.", "These are the figures of the magnetic order that is given, and can change much with that order. The plasma energy and colour can be far off if the moments are false. Its magnetic order, with its orbitals, has less symmetry than the structure, and so adds to any difference between polarisations. Domains, or warmth, would average that part out. r²SCAN misplaces the f levels of Gd, so the transitions from or to them are unreliable.", "The remaining notes are on the crystal's structure and ground state.", "The magnetic order is undecided, since the lowest states are too close to rank with confidence."]}, "run_times": {"this_property": ["r²SCAN single point with independent-particle optics (15 atoms, 500 k-points, 244 bands, k·p interpolation between the k-points, spin-polarised): 2.5 min on 16 vCPUs (AMD EPYC)."]}}